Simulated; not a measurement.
{"material": "Al0.67Sc0.33N with Ge on 12.5% of the cation sites and compensating vacancies on 4.17% of the cation sites, stress-free", "wanted": "its permittivity, stiffness and piezoelectric constants", "series": ["Wurtzites with 6 Ge on cation sites and 2 cation vacancies, in a cell of 48 formula units, stress-free: the host changes", "Al0.67Sc0.33N with 6 X on cation sites and 2 cation vacancies, in a cell of 48 formula units, stress-free: the element X changes", "Al0.67Sc0.33N with 3n Ge on cation sites and n cation vacancies, in a cell of 48 formula units, stress-free: the number n changes"], "method": "Plane-wave PAW DFT in our DFT code, at 0 K, in a neutral periodic cell of 48 formula units, Al24Sc16Ge6N48, with a smooth cutoff centred at 570 eV (510 in HSE06). Structures were searched with the learned potential PET-MAD, and relaxed on the forces of r²SCAN+rVV10. The cations are in one fixed quasi-random arrangement. Vacancies and guest anions are on the lowest sites that a search of the stress-free phase found. The cell's a and c are relaxed, and it keeps its hexagonal shape. Values in r²SCAN, PBEsol, LDA and HSE06 are each relaxed again in that functional, on its own lattice. Gaps are between the last filled and the first empty level on four k-points that include Γ, after a search for lower electronic states. Optical permittivities and Born charges are by perturbation theory, on k-points that our DFT code refines. The ions' harmonic response, the stiffness and the Berry phases are by finite differences on the k-point (¼, ¼, ¼), and in HSE06 on those four points.", "definitions": "Permittivities are relative and at fixed strain, stiffnesses are at fixed field, and piezoelectric constants are the proper ones. All are those of one domain, with no part from moving walls, hopping defects or a change of phase. Axis 3 is c, from a cation to the anion that it bonds along c, and the tensors are averaged about it. d33f = e33/C33 and e31f = e31 − e33·C13/C33 are a clamped film's, kt² = e33²/(e33² + ε₀·ε33·C33), and the sound speed is the longitudinal one at open circuit. The effective polar frequency is that at which one vibration with all the Born charges' strength would give the ions' part of the permittivity. The shifts are means along axis 3, for a field or a strain along it, and linearity is tested only there. Coordinations are Hoppe's effective ones.", "known_errors": ["Mean errors of r²SCAN+rVV10 against measurements at room temperature, with marks that were set beforehand: undoped wurtzites' stiffness, 5% on 15 values (mark 10%); undoped wurtzites' piezoelectric constants, 17% on 6 values (mark 20%); undoped wurtzites' static permittivity, 8% on 5 values (mark 15%); AlScN's stiffness, 5% on 14 values (mark 10%) and 8% on 6 changes with doping (mark 50%); AlScN's piezoelectric constants e, 10% on 11 values (mark 20%) and 22% on 2 changes with doping (mark 50%); AlScN's piezoelectric constants d, 13% on 7 values (mark 30%); d33 in wurtzite alloys other than AlScN, 57% on 4 values (mark 30%), which misses; their gain in d33, 37% on 6 changes with doping (mark 50%); AlN alloys' coupling, 36% on 7 values (mark 30%) and 65% on 2 changes with doping (mark 50%), which misses; AlN alloys' sound speed, 6% on 5 values (mark 7%) and 20% on 3 changes with doping (mark 50%); AlN alloys' static permittivity, 19% on 8 values (mark 20%); wurtzites' optical permittivity, 12% on 11 values (mark 10%) and 37% on 5 changes with doping (mark 50%), which misses.", "For AlN and its alloys alone, the sizes were off by these amounts: static permittivity −35 to +15% (9 values); constants e −13 to +24% (14 values); constants d −22 to +28% (9 values); coupling −4 to +94% (7 values); stiffness −16 to +14% (19 values); optical permittivity −6 to −3% (3 values).", "Most alloys' measured values are films' or resonators', and laboratories differ by up to about half, so that error may not all be the method's. Strained films, GaN's piezoelectric constants and hosts other than AlN, GaN and ZnO weren't checked against measurements.", "Against denser k-meshes, in three alloys, the semilocal permittivities, stiffnesses and e33 moved by 0.2% at most, and the shears' e by under 2%.", "In 8 polar cells VASP, along our DFT code's patterns of shifts, differed on average by 12.6% in the ions' part of ε33, 1.2% in e33 and 0.3% in C33.", "In 12 nitride alloys, the standard deviation between two or three quasi-random arrangements was 0 to 8% in e33, 1 to 12% in d33f and 0 to 5% in ε33."], "phases": {"wurtzite": {"static_permittivity_33": {"r²SCAN+rVV10": 13.16, "r²SCAN": 13.12, "PBEsol": 14.11, "LDA": 13.91, "HSE06": 12.81}, "static_permittivity_11": {"r²SCAN+rVV10": 9.92, "r²SCAN": 9.94, "PBEsol": 10.53, "LDA": 10.34, "HSE06": 9.63}, "optical_permittivity_33": {"r²SCAN+rVV10": 5.35, "r²SCAN": 5.32, "PBEsol": 5.86, "LDA": 5.81, "HSE06": 5.04}, "optical_permittivity_11": {"r²SCAN+rVV10": 5.14, "r²SCAN": 5.11, "PBEsol": 5.59, "LDA": 5.55, "HSE06": 4.85}, "e33_C_per_m2": {"r²SCAN+rVV10": 2.28, "r²SCAN": 2.2, "PBEsol": 2.41, "LDA": 2.53, "HSE06": 2.27}, "e31_C_per_m2": {"r²SCAN+rVV10": -0.45, "r²SCAN": -0.42, "PBEsol": -0.45, "LDA": -0.49, "HSE06": -0.43}, "e15_C_per_m2": {"r²SCAN+rVV10": -0.26, "r²SCAN": -0.24, "PBEsol": -0.26, "LDA": -0.28, "HSE06": -0.24}, "d33_pm_per_V": {"r²SCAN+rVV10": 16.9, "r²SCAN": 15.8, "PBEsol": 21.1, "LDA": 22.1, "HSE06": 16.7}, "d31_pm_per_V": {"r²SCAN+rVV10": -5.7, "r²SCAN": -5.2, "PBEsol": -7.0, "LDA": -7.4, "HSE06": -5.5}, "d15_pm_per_V": {"r²SCAN+rVV10": -2.8, "r²SCAN": -2.6, "PBEsol": -3.1, "LDA": -3.2, "HSE06": -2.6}, "d33f_pm_per_V": {"r²SCAN+rVV10": 10.88, "r²SCAN": 10.45, "PBEsol": 13.01, "LDA": 13.23, "HSE06": 10.9}, "e31f_C_per_m2": {"r²SCAN+rVV10": -1.66, "r²SCAN": -1.55, "PBEsol": -1.85, "LDA": -2.01, "HSE06": -1.62}, "thickness_coupling_kt2_percent": {"r²SCAN+rVV10": 17.5, "r²SCAN": 16.5, "PBEsol": 20.1, "LDA": 21.4, "HSE06": 17.9}, "C33_GPa": {"r²SCAN+rVV10": 209, "r²SCAN": 210, "PBEsol": 186, "LDA": 191, "HSE06": 208}, "C11_GPa": {"r²SCAN+rVV10": 275, "r²SCAN": 275, "PBEsol": 260, "LDA": 271, "HSE06": 280}, "C12_GPa": {"r²SCAN+rVV10": 135, "r²SCAN": 131, "PBEsol": 130, "LDA": 138, "HSE06": 133}, "C13_GPa": {"r²SCAN+rVV10": 111, "r²SCAN": 108, "PBEsol": 108, "LDA": 115, "HSE06": 110}, "C44_GPa": {"r²SCAN+rVV10": 90, "r²SCAN": 90, "PBEsol": 85, "LDA": 88, "HSE06": 93}, "sound_speed_along_c_km_per_s": {"r²SCAN+rVV10": 8.3, "r²SCAN": 8.3, "PBEsol": 7.95, "LDA": 8.03, "HSE06": 8.3}, "gap_eV": {"r²SCAN+rVV10": 2.63, "r²SCAN": 2.65, "PBEsol": 2.2, "LDA": 2.26, "HSE06": 3.48}, "lattice_constants_A": {"r²SCAN+rVV10": [3.271, 5.017], "r²SCAN": [3.275, 5.034], "PBEsol": [3.277, 5.006], "LDA": [3.252, 4.955], "HSE06": [3.274, 5.02]}, "what_explains_them_in_r²SCAN+rVV10": {"c_over_a": 1.534, "mean_u": 0.3982, "least_and_most_buckling_of_a_column_A": [0.01, 0.67], "volume_per_cation_site_A3": 23.25, "density_g_per_cm3": 3.683, "by_element": {"Al": {"coordination": 3.9, "bond_A": 1.903, "bader_charge_e": 2.49, "born_charge_11_33_e": [2.67, 2.73], "shift_against_N_pm_per_MV_per_cm": 0.27, "shift_against_N_pm_per_percent_of_strain": 1.04}, "Sc": {"coordination": 4.0, "bond_A": 2.079, "bader_charge_e": 1.89, "born_charge_11_33_e": [3.03, 3.32], "shift_against_N_pm_per_MV_per_cm": 0.45, "shift_against_N_pm_per_percent_of_strain": 2.08}, "Ge": {"coordination": 3.9, "bond_A": 1.876, "bader_charge_e": 2.05, "born_charge_11_33_e": [3.22, 3.46], "shift_against_N_pm_per_MV_per_cm": 0.26, "shift_against_N_pm_per_percent_of_strain": 0.76}, "N": {"coordination": 3.6, "bond_A": 1.938, "bader_charge_e": -2.13, "born_charge_11_33_e": [-2.74, -2.9]}}, "largest_shear_stress_that_the_held_shape_leaves_GPa": 0.4, "vacancies'_and_guest_anions'_sites": [{"what": "cation vacancy", "bonded_sites": ["N", "N", "N", "N"], "nearest_dopant_A": 3.1, "nearest_vacancy_A": 6.0}, {"what": "cation vacancy", "bonded_sites": ["N", "N", "N", "N"], "nearest_dopant_A": 3.1, "nearest_vacancy_A": 6.0}], "effective_polar_frequency_11_33_per_cm": [584, 481], "ions'_part_of_the_permittivity_33": {"linear": 7.81, "between fields of ±1 MV/cm": 7.8}, "with_the_ions_clamped": {"e33_C_per_m2": -0.54, "C33_GPa": 373}, "ions'_part_of_e33_C_per_m2": {"linear": 2.82, "between strains of ±0.5%": 2.83}}}}, "changes": {"from": "AlN with Sc on 33.3% of the cation sites, stress-free", "the wurtzite phase's static permittivity along c": {"r²SCAN+rVV10": 0.23, "r²SCAN": 0.23, "PBEsol": 0.2, "LDA": 0.15, "HSE06": 0.03, "methods_agree_on_the_sign": "too close to tell"}, "the wurtzite phase's e33, in C/m²": {"r²SCAN+rVV10": -0.24, "r²SCAN": -0.21, "PBEsol": -0.28, "LDA": -0.32, "HSE06": -0.26, "methods_agree_on_the_sign": "yes"}, "the wurtzite phase's d33 with its plane clamped, in pm/V": {"r²SCAN+rVV10": -1.18, "r²SCAN": -0.87, "PBEsol": -1.51, "LDA": -2.06, "HSE06": -1.27, "methods_agree_on_the_sign": "yes"}, "the wurtzite phase's thickness coupling kt², in %": {"r²SCAN+rVV10": -3.5, "r²SCAN": -2.8, "PBEsol": -3.9, "LDA": -5.0, "HSE06": -3.5, "methods_agree_on_the_sign": "yes"}, "the wurtzite phase's C33, in GPa": {"r²SCAN+rVV10": 0, "r²SCAN": -3, "PBEsol": 1, "LDA": 4, "HSE06": 0, "methods_agree_on_the_sign": "no"}}, "r²SCAN+rVV10_structure_of_the_wurtzite_phase": {"cell_A": [[9.814, 0.0, 0.0], [0.0, 11.332, 0.0], [0.0, 0.0, 10.033]], "fractional_positions": {"Al": "0.9968 0.0081 0.0023; 0.1619 0.2346 0.0001; 0.9997 0.1608 0.2497; 0.9955 0.0050 0.5057; 0.9914 0.1667 0.7549; 0.1574 0.9257 0.2587; 0.9957 0.6672 0.7455; 0.1599 0.9188 0.7529; 0.3328 0.1654 0.2615; 0.5097 0.4080 0.2700; 0.5101 0.2476 0.5014; 0.5031 0.7517 0.9990; 0.5124 0.9181 0.2605; 0.5086 0.7499 0.5079; 0.5077 0.9098 0.7482; 0.8311 0.2453 0.0033; 0.6706 0.1638 0.2601; 0.6708 0.0000 0.5071; 0.8293 0.2504 0.5020; 0.6695 0.1652 0.7520; 0.8355 0.9236 0.2583; 0.6825 0.4965 0.5059; 0.6723 0.6663 0.7518; 0.8383 0.9237 0.7492", "Sc": "0.1765 0.4129 0.2218; 0.9992 0.5017 0.9788; 0.1541 0.7596 0.9997; 0.1622 0.7536 0.4960; 0.3364 0.9938 0.0021; 0.4936 0.2590 0.0013; 0.3378 0.9924 0.4869; 0.3295 0.1600 0.7345; 0.4999 0.4172 0.7298; 0.3396 0.6707 0.2283; 0.3250 0.4974 0.4710; 0.3309 0.6645 0.7640; 0.6718 0.0044 0.9984; 0.8458 0.4132 0.2567; 0.8286 0.7575 0.9952; 0.6683 0.6644 0.2486", "Ge": "0.1528 0.2554 0.4968; 0.1605 0.4110 0.7640; 0.9942 0.6763 0.2615; 0.8351 0.4141 0.7517; 0.6542 0.4939 0.9992; 0.8282 0.7545 0.5055", "N": "0.9957 0.0012 0.1949; 0.1674 0.2245 0.1887; 0.9940 0.1654 0.4438; 0.1588 0.3964 0.4228; 0.9986 0.0071 0.6929; 0.1429 0.2551 0.6873; 0.9927 0.1670 0.9426; 0.1585 0.3900 0.9482; 0.0034 0.5281 0.1867; 0.1496 0.7633 0.2146; 0.9788 0.6794 0.4452; 0.1482 0.9300 0.4441; 0.9975 0.4970 0.7366; 0.1519 0.7565 0.7064; 0.9889 0.6744 0.9290; 0.1523 0.9338 0.9404; 0.3383 0.9971 0.2245; 0.5016 0.2445 0.2174; 0.3288 0.1774 0.4584; 0.5196 0.4112 0.4653; 0.3351 0.9788 0.6983; 0.5122 0.2376 0.6897; 0.3242 0.1645 0.9391; 0.5103 0.4218 0.9289; 0.3547 0.4953 0.2487; 0.5156 0.7678 0.1858; 0.3483 0.6837 0.4467; 0.5243 0.9082 0.4487; 0.3062 0.4898 0.6913; 0.5168 0.7476 0.6962; 0.3355 0.6884 0.9678; 0.5115 0.9063 0.9343; 0.6715 0.0023 0.2085; 0.8359 0.2349 0.1917; 0.6706 0.1597 0.4505; 0.8164 0.4016 0.4477; 0.6720 0.0005 0.6981; 0.8324 0.2516 0.6956; 0.6729 0.1752 0.9381; 0.8149 0.4076 0.9446; 0.6593 0.4873 0.1865; 0.8413 0.7634 0.2029; 0.6719 0.6656 0.4573; 0.8331 0.9191 0.4517; 0.6913 0.5080 0.6936; 0.8327 0.7557 0.6957; 0.6576 0.6550 0.9439; 0.8468 0.9278 0.9343"}}, "run_times": ["one phase's search with PET-MAD, and its r²SCAN+rVV10 relaxations in our DFT code, 2 runs (94 atoms): 532 to 1,058 s each on 8 vCPUs (AMD EPYC).", "r²SCAN+rVV10 relaxations and responses to fields and strains, for 1 phase, in our DFT code (94 atoms): 794 s on 16 vCPUs (AMD EPYC).", "the phases relaxed again in r²SCAN, in our DFT code, with steps from PET-MAD (94 atoms): 47 s on 8 vCPUs (AMD EPYC).", "r²SCAN relaxations and responses to fields and strains, for 1 phase, in our DFT code (94 atoms): 548 s on 16 vCPUs (AMD EPYC).", "the phases relaxed again in PBEsol, in our DFT code, with steps from PET-MAD (94 atoms): 34 s on 8 vCPUs (AMD EPYC).", "PBEsol relaxations and responses to fields and strains, for 1 phase, in our DFT code (94 atoms): 334 s on 16 vCPUs (AMD EPYC).", "the phases relaxed again in LDA, in our DFT code, with steps from PET-MAD (94 atoms): 37 s on 8 vCPUs (AMD EPYC).", "LDA relaxations and responses to fields and strains, for 1 phase, in our DFT code (94 atoms): 282 s on 16 vCPUs (AMD EPYC).", "HSE06 relaxations and responses to fields and strains, for 1 phase, in our DFT code (94 atoms): 166 s on one H200."]}